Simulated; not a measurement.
{"formula": "Cr2S3", "space_group": "P-31c", "property": "a calculation that gave no result", "of": {"calculation": "magnetocrystalline anisotropy", "settings": {"functional": "r2SCAN", "self-consistent": false}}, "method": {"name": "magnetocrystalline anisotropy, for the crystal as relaxed in r²SCAN", "program": "dft"}, "notes": ["The remaining notes are on the crystal's structure and ground state.", "r²SCAN can choose the wrong magnetic order, or give one to a crystal that really has none."], "caution": "The crystal's structure or ground state is in some doubt; see the notes after the results.", "structure": {"cell": {"a": 5.953, "c": 11.265}, "sites": [["Cr", "2b", 0, 0, 0], ["Cr", "2c", "1/3", "2/3", 0.25], ["Cr", "4f", "1/3", "2/3", 0.5127], ["S", "12i", 0.0158, 0.343, 0.1193]], "relaxed_in": "r²SCAN", "starting_structure": "a calculated one from the Materials Project"}, "ground_state": {"method": "r²SCAN", "program": "dft", "energy_above_hull_meV_per_atom": 0, "magnetic_order": "ferrimagnetic", "kind_of_order_is_decided_in_this_method": false}, "notes_on_the_results": {"notes": ["The anisotropy is not settled, since the spins' response to spin–orbit coupling comes out unstable. An unstable response may be the method's fault, or the calculated collinear order may be no minimum.", "The remaining notes are on the crystal's structure and ground state.", "The magnetic order is undecided, since the lowest states are too close to rank with confidence.", "In its magnetic order, a distortion shifts atoms by up to 0.04 Å, which is averaged out in the structure that is given.", "Without a U, the gap in r²SCAN of a compound with moments on an open d shell can be several times too narrow."]}, "run_times": {"this_calculation": ["r²SCAN single point with force-theorem magnetic anisotropy, stopped by an error, 3 runs (20 atoms, 48 k-points, spin-polarised): 30 to 56 s each on 16 vCPUs (AMD EPYC), summing to 2.0 min."]}}